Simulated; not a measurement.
{"formula": "TlVBr4", "space_group": "C2/m", "property": "magnetic ground state among collinear orders", "method": {"name": "r²SCAN+U+rVV10 (U = 1 eV on V)", "program": "dft", "known_error": "On oxides and halides with a U in our tests, it told rightly whether a magnet has a net moment or is an antiferromagnet in 158 of 184, missed measured ordered moments by 0.3 μB on average, and gave an order to 10 of 11 that really have none. Its competing phases and elements may have used any of our builds. Put on one zero, their energies agreed within 0.13 meV per atom in nine of ten, but about one magnetic run in fifty ended in another state."}, "notes": ["The moments are spins alone, and a site's is that within a sphere whose radius is about 0.4 of its atom's shortest bond.", "A label such as Br2 counts that element's sites, in the structure's order.", "The values with spin–orbit coupling rest on a further run, with no atom moved and the spins started along c. All the others leave it out.", "In our tests on five chlorides and bromides, the gap in r²SCAN with a U was up to 1.5 eV too narrow."], "caution": "Some of these results are doubtful; see the notes after them.", "structure": {"cell": {"a": 12.127, "b": 3.807, "c": 8.158, "beta": 109.61}, "sites": [["Tl", "2a", 0, 0, 0], ["V", "2d", 0, 0.5, 0.5], ["Br", "4i", 0.1184, 0, 0.4224], ["Br", "4i", 0.3573, 0, 0.1949]], "relaxed_in": "r²SCAN+U+rVV10 (U = 1 eV on V)", "starting_structure": "a calculated one from the Alexandria database"}, "values": {"magnetic_order": "ferromagnetic", "kind_of_order_is_decided_in_this_method": false, "net_moment_μB_per_formula_unit": 2.0, "magnetisation_T": 0.13, "site_moments_μB": {"V": 1.88, "Br2": -0.04}, "with_spin_orbit": {"sizes_of_spin_moments_μB": {"V": 1.88}, "net_spin_moment_μB_per_formula_unit": 2.0}, "without_it_on_the_same_k_points": {"sizes_of_spin_moments_μB": {"V": 1.88}, "net_spin_moment_μB_per_formula_unit": 2.0}, "list_of_orders": [{"order": "parallel spins", "energy_meV_per_magnetic_atom": 0}, {"order": "spins opposed in none of the V–V pairs at 3.81 Å, all at 6.36 Å and none at 8.16 Å", "energy_meV_per_magnetic_atom": 0.3}, {"order": "spins opposed in none of the V–V pairs at 3.81 Å, none at 6.36 Å and all at 8.16 Å", "energy_meV_per_magnetic_atom": 1.2}, {"order": "spins opposed in none of the V–V pairs at 3.81 Å, all at 6.36 Å and all at 8.16 Å", "energy_meV_per_magnetic_atom": 1.8}, {"order": "spins opposed in all of the V–V pairs at 3.81 Å, half at 6.36 Å and all at 8.16 Å", "energy_meV_per_magnetic_atom": 16.1}]}, "ground_state": {"method": "r²SCAN+U+rVV10", "program": "dft", "energy_above_hull_meV_per_atom": 50}, "notes_on_the_results": {"notes": ["By their coarse meshes of k-points, the list's energies can be several meV off.", "The magnetic order is undecided, since the lowest states are too close to rank with confidence. One of them has opposed spins and no net moment, and the values are for another.", "This is the lowest state found from 12 collinear starts. The list's distances and energies, per V, are from rougher runs with fewer k-points, on the structure relaxed from parallel spins. With the full k-points, and relaxed only where that promised a gain, the best other state lies 0.3 meV per V higher. In the rougher runs, an opposed order at +1.2 meV per V has a gap in r²SCAN+U+rVV10 that is 0.20 eV wider than parallel spins'. The list leaves out further states, from +8.3 up.", "The electrons with a U may settle in several states, and this is the lowest that a search found in this cell."]}}